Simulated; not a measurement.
{"formula": "CaV2TeO8", "space_group": "C2/m", "property": "effective masses", "method": {"name": "r²SCAN without spin–orbit coupling or phonons, as the bare bands' conductivity masses, averaged over each edge's carriers at 300 K", "program": "The DFT code and BoltzTraP2 26.3.1", "known_error": "We have no test on bands as narrow as its holes', whose masses depend strongly on the functional, and whose real carriers often hop as small polarons, while in our tests the electrons' masses of 12 semiconductors were 8% off HSE06's."}, "notes": ["A carrier's mass is the harmonic mean over directions.", "The distance to the next band is the least at one k-point, among the states within 0.1 eV of the edge.", "Spin–orbit coupling on its heavy atoms can change the masses markedly.", "Coordinates of k are in the reciprocal axes of the conventional cell.", "The remaining notes are on the crystal's structure and ground state.", "The gap in r²SCAN is typically 20 to 30% too narrow, by our tests."], "caution": "Some of these results are doubtful; see the notes after them.", "structure": {"cell": {"a": 8.64, "b": 5.789, "c": 7.102, "beta": 89.97}, "sites": [["Ca", "2a", 0, 0, 0], ["V", "4i", 0.3637, 0, 0.2629], ["Te", "2c", 0, 0, 0.5], ["O", "4i", 0.2424, 0, 0.4524], ["O", "4i", 0.265, 0, 0.0665], ["O", "8j", 0.024, 0.2449, 0.7286]], "relaxed_in": "r²SCAN", "starting_structure": "a calculated one from the Alexandria database"}, "values": {"electron_mass_mₑ": 1.3, "electron_masses_by_direction_mₑ": {"along b": 0.75, "along a": 1.2, "along c": 9.2}, "electron_density_of_states_mass_mₑ": 1.8, "effective_density_of_conduction_states_at_300_K_per_cm3": 6.1e+19, "conduction_bottom_at": "zone-boundary point k = (1, 0, 0)", "distance_to_the_next_conduction_band_eV": 0.41, "hole_mass_mₑ": 4.0, "hole_masses_by_direction_mₑ": {"along b": 2.6, "at 4° from a": 4.5, "at 4° from the normal to the ab plane": 7.1}, "hole_density_of_states_mass_mₑ": 5.6, "effective_density_of_valence_states_at_300_K_per_cm3": 3.3e+20, "valence_top_at": "near k = (0.14, 0, 0.38)", "distance_to_the_next_valence_band_eV": 1.47}, "ground_state": {"method": "r²SCAN", "program": "dft", "energy_above_hull_meV_per_atom": 58, "magnetic_order": "none"}, "notes_on_the_results": {"notes": ["HSE06 puts the valence top at zone-boundary point k = (0, 0, 0.5), so the holes' masses may differ from these."]}, "run_times": {"this_property": ["r²SCAN single point with band energies, 2 runs (12 atoms, 48 k-points): 7 s (bands at 1 k-point) and 23 s (bands at 82 k-points) on 4 vCPUs (AMD EPYC).", "r²SCAN single point with band energies, 4 runs (12 atoms, 48 k-points): from 8 s (bands at 257 k-points) to 17 s (bands at 285 k-points) on 16 vCPUs (AMD EPYC), summing to 46 s.", "BoltzTraP2, band interpolation and Boltzmann transport (12 atoms, 3 bands, 584 irreducible k-points): 7 s on 4 vCPUs (AMD EPYC).", "Together these used 15 vCPU-minutes."]}}